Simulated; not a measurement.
{"formula": "Zr3SiO8", "space_group": "I-42m", "property": "point defect", "of": {"defect": "interstitial H"}, "method": {"name": "DD-RSH-CAM supercell at one k-point, with the atoms held where r²SCAN left them after a search in PBEsol, and corrected for its size", "program": "VASP 6.6.1, with our DFT code for the band gap and the permittivities, and pydefect 0.10.1 for the correction", "known_error": "Hydrogen's levels were 0.13 eV from measured ones on average in eight semiconductors, though in wide gaps it came out deep where a shallow state is also seen."}, "notes": ["Charges from +1 to −3 were calculated, in a supercell of 96 atoms whose images lie 9.9 Å apart. There, at one mean-value k-point, away from Γ, VASP relaxed 17 defect structures with PBEsol, and then, with r²SCAN, the best at each charge that the defect held. A relaxation stops, often at its first step in the second functional, once it is predicted to gain under 4 meV more in the first or 8 meV in the second, and that gain is counted. One that runs out of steps may have up to 50 meV left. The size correction (after Kumagai and Oba) uses a static permittivity of 16 to 24 by axis.", "VASP then ran DD-RSH-CAM on four of the defect's structures and on the perfect cell, with the atoms held. Those are the states that were stable in r²SCAN or might become so, and the hybrid hasn't tested any other charge. The valence-band top is the perfect cell's highest level, moved by r²SCAN's step from its k-point to the true top, and the gap of 6.7 eV is DD-RSH-CAM's by our DFT code. DD-RSH-CAM's share of exact exchange falls from 100% at short range to 22% at long range, which is the inverse of the crystal's electronic permittivity, and is half way between at 0.3 Å. Where a band edge is made of d levels whose shell isn't full, DD-RSH-CAM's gap can be far too wide: by 1 to 3 eV in the monoxides from MnO to NiO (Liu et al., 2020, J. Phys.: Condens. Matter 32, 015502). In our tests it is 0.7 eV too wide in TiO₂, whose shell is empty, and in LiCoO₂, whose cobalt has no moment, it is 6.5 eV where HSE06 gives 4.2.", "Only its likeliest places were calculated, so a lower one may have been missed. Only the nearest neighbours are listed, so longer bonds may be left out.", "The remaining notes are on the crystal's structure and ground state.", "The gap in r²SCAN is typically 20 to 30% too narrow, by our tests."], "values": {"host_band_gap_eV": 6.75, "stable_charges": [1, -1], "transition_levels": [{"charges": "+1/-1", "above_valence_band_eV": 4.97, "below_conduction_band_eV": 1.77}]}, "structure": {"cell": {"a": 4.966, "c": 10.455}, "sites": [["Zr", "2a", 0, 0, 0], ["Zr", "4d", 0, 0.5, 0.25], ["Si", "2b", 0, 0, 0.5], ["O", "8i", 0.1893, 0.1893, 0.1613], ["O", "8i", 0.201, 0.201, 0.4161]], "relaxed_in": "r²SCAN", "starting_structure": "a calculated one from the Open Quantum Materials Database"}, "ground_state": {"method": "r²SCAN", "program": "our DFT code", "energy_above_hull_meV_per_atom": 47, "magnetic_order": "none"}, "notes_on_the_results": {"notes": ["As the Fermi level rises through the gap, the defect's charge goes from +1 to −1. (+1/−1) lies 4.97 eV above the valence-band top and 1.77 eV below the conduction-band bottom. It takes more than one electron at once (negative U), and there the charge 0 lies 0.91 eV higher.", "Counting from the valence-band top, the study from r²SCAN's energies, in HSE06's gap of 5.7 eV, has (+1/−1) at 4.13 eV. That puts (+1/−1) 1.52 eV below HSE06's conduction-band bottom.", "At a charge of +1, it has 1 O at 1.04 Å. At a charge of −1, it has 2 Zr at 1.82 Å and 3 O at 2.03 to 2.08 Å."]}, "run_times": {"this_property": ["Our DFT code, r²SCAN DFPT permittivity and Born charges with their ground state (12 atoms, 75 k-points, further k-points of its own for the field's response): 15 s on 4 vCPUs (AMD EPYC 9R45).", "Our DFT code, RPA@r²SCAN dielectric matrix at one q-point with its ground state (12 atoms, 9 k-points, 1,157 empty bands, 150 eV screening cutoff): 31 s on 16 vCPUs (AMD EPYC).", "Our DFT code, DD-RSH-CAM single point (12 atoms, 75 k-points): 21 s on 16 vCPUs (AMD EPYC).", "Our DFT code, DD-RSH-CAM's screened stand-in single point with band energies (12 atoms, 75 k-points, bands at 4 k-points): 60 s on 16 vCPUs (AMD EPYC).", "Our DFT code, r²SCAN single point (12 atoms, 75 k-points): 5 s on 4 vCPUs (Intel Xeon 6975P-C).", "Our DFT code, HSE06 single point with band energies (12 atoms, 75 k-points, bands at 4 k-points): 84 s on 16 vCPUs (AMD EPYC).", "Our DFT code, r²SCAN single point with band energies (12 atoms, 147 k-points, bands at 4 k-points): 6 s on 4 vCPUs (Intel Xeon 6975P-C).", "Our DFT code, r²SCAN DFPT Γ-point phonons, permittivity and Born charges with their ground state (12 atoms, 75 k-points, further k-points of its own for the field's response): 13 s on 16 vCPUs (AMD EPYC).", "pydefect, finite-size charge corrections, 27 runs: 2 to 4 s each on 4 vCPUs, summing to 74 s.", "Its runs, timed or not, include those on the perfect crystal, and the semilocal search for the defect's structures."]}}